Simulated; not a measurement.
{"formula": "MoSe0.733Te1.267", "space_group": "P6_3/mmc", "property": "random alloy", "of": {"alloy": "Mo(Se1-xTex)2", "x": 0.633}, "method": {"name": "r²SCAN+rVV10 on a special quasirandom cell of 90 atoms, at 0 K and without the entropy of mixing; the gap is HSE06's without spin–orbit coupling, self-consistent on one k-point, plus what a dense mesh adds in the end members, and with degenerate band edges averaged", "program": "The DFT code, and icet 4.0 for the arrangement", "known_error": "In our tests on 150 semiconductors to which it gave 1 to 4 eV, HSE06 missed the measured gap by 0.3 eV on average, and was up to about 1 eV too narrow in ionic ones; in 15 alloys, mostly of tetrahedral semiconductors, its bowing was 0.2 eV off on average."}, "notes": ["The distances are means over each shared site's 3 nearest atoms.", "The formation energy is relative to bcc Mo, trigonal Se and trigonal Te.", "Our list of phases has no other structure of this formula, so none was compared.", "Coordinates of k are in the reciprocal axes of the conventional cell."], "values": {"band_gap_eV": 1.29, "band_gap_with_spin_orbit_eV": 1.28, "gap_type": "indirect", "valence_top_at": "Γ", "conduction_bottom_at": "near k = (0.18, 0.18, 0)", "least_direct_gap_eV": 1.53, "gaps_to_the_conduction_edge_at_other_points_eV": {"K": 1.45}, "bowing_at_this_x_eV": -0.06, "end_members_gaps_in_this_structure_eV": {"MoSe2": 1.39, "MoTe2": 1.21}, "mixing_energy_meV_per_atom": 14.1, "interaction_parameter_eV_per_shared_site": 0.091, "formation_energy_eV_per_atom": -0.457, "density_g_per_cm3": 7.26, "volume_Å3_per_atom": 24.04, "volume_above_vegards_law_percent": 1.2, "mean_nearest_neighbour_distances_Å": {"Mo–Se": 2.54, "Mo–Te": 2.72}}, "structure": {"cell": {"a": 3.45, "c": 13.993}, "sites": [["Mo", "2c", "1/3", "2/3", 0.25], [{"Se": 0.367, "Te": 0.633}, "4f", "1/3", "2/3", 0.6252]], "relaxed_in": "r²SCAN+rVV10", "starting_structure": "one between the relaxed MoSe2 and MoTe2, both begun in the structure of MoSe2, which is a calculated one from the Materials Project"}, "ground_state": {"method": "r²SCAN+rVV10", "program": "dft", "energy_above_hull_meV_per_atom": 14}, "notes_on_the_results": {"notes": ["The structure is the supercell's average, in MoSe2's symmetry, and the atoms lie up to 0.22 Å from its sites. A learned potential took the relaxation's first steps, and DFT finished it."]}, "run_times": {"this_property": ["r²SCAN+rVV10 single point, 5 runs (6 atoms): from 12 s (432 k-points) to 28 s (98 k-points, spin-polarised) on 4 vCPUs (Intel Xeon), summing to 87 s.", "r²SCAN+rVV10 relaxation, 6 runs (6 atoms): from 26 s (98 k-points, 2 steps) to 2.1 min (98 k-points, 10 steps) on 4 vCPUs, summing to 5.5 min.", "r²SCAN+rVV10 relaxation (90 atoms, 2×2×2 k-mesh, 6 steps): 78 min on 16 vCPUs (Intel Xeon).", "r²SCAN+rVV10 single point with band energies, 7 runs (6 atoms): from 7 s (300 k-points, bands at 8 k-points) to 19 s (243 k-points, bands at 91 k-points) on 4 vCPUs, summing to 73 s.", "r²SCAN+rVV10 single point with band energies (90 atoms, 1 k-point, bands at 5 k-points): 16 min on 16 vCPUs (Intel Xeon).", "The learned potential PET-MAD, first guess at the structure, which DFT may not use (6 atoms): 10 s on 4 vCPUs (Intel Xeon).", "The learned potential PET-MAD, relaxations of the shaken end members, with the choice of their supercell (90 atoms): 37 s on 4 vCPUs (Intel Xeon).", "HSE06 single point with band energies, 4 runs (6 atoms, bands at 4 k-points): from 23 s (128 k-points) to 72 s (15 k-points) on 16 vCPUs, summing to 3.3 min.", "icet and the learned potential PET-MAD, search for a special quasirandom structure, and its relaxation to start DFT from (90 atoms): 40 s on 4 vCPUs (Intel Xeon).", "r²SCAN+rVV10+SOC single point with band energies, 2 runs (6 atoms, 15 k-points, bands at 4 k-points): 24 to 38 s each on 4 vCPUs.", "HSE06 single point with unfolded bands (90 atoms, 1 k-point, bands at 3 k-points): 26 min on 32 vCPUs (AMD EPYC).", "Together these used 41 vCPU-hours.", "Its runs, timed or not, include those on its pure end members."]}}